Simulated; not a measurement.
{"formula": "LiGaSe2", "space_group": "Pna2_1", "property": "relaxed structure and ground state", "method": {"name": "PBEsol", "program": "dft", "in_general": "The crystal is relaxed with density functional theory in a plane-wave PAW code, using PBEsol, a GGA functional, with spin. DFT starts from a learned potential's guess (PET-MAD or PET-OMat) where that lies near the starting structure, and from the starting structure too where the guess goes far. A few collinear magnetic orders are tried wherever a moment survives, and the relaxation keeps the starting symmetry unless such an order lowers it. All this is at 0 K, for perfectly ordered crystals, without zero-point energy, spin–orbit coupling, a Hubbard U or long-range dispersion forces."}, "values": {"volume_Å3_per_atom": 23.09, "density_g_per_cm3": 4.22, "formation_energy_eV_per_atom": -0.883, "band_gap_eV": 2.16, "least_direct_gap_eV": 2.16, "magnetic_order": "none"}, "structure": {"cell": {"a": 6.845, "b": 8.241, "c": 6.549}, "sites": [["Li", "4a", 0.088, 0.1209, 0], ["Ga", "4a", 0.0733, 0.626, 0.004], ["Se", "4a", 0.0664, 0.6202, 0.373], ["Se", "4a", 0.0924, 0.1336, 0.3859]], "relaxed_in": "PBEsol", "starting_structure": "a measured one from the Crystallography Open Database", "before_relaxation": {"space_group": "Pna2_1", "cell": {"a": 6.832, "b": 8.237, "c": 6.535}, "sites": [["Li", "4a", 0.09, 0.122, 0], ["Ga", "4a", 0.073, 0.6259, 0.0049], ["Se", "4a", 0.0661, 0.6186, 0.3727], ["Se", "4a", 0.0936, 0.1348, 0.3884]]}}, "measured": ["Measured at an unlisted temperature: a = 6.832 Å, b = 8.237 Å and c = 6.535 Å (Isaenko et al., Crystal Research and Technology 38, 379, 2003; COD 1531591). The relaxed volume is 0.5% larger. In the measured cell, the relaxed fractional coordinates put every atom within 0.02 Å of its measured place."], "notes_on_the_results": {"notes": ["Relaxed LiGaSe₂: space group Pna2_1, 16 atoms in the primitive cell, 23.09 Å³ per atom, 4.22 g/cm³", "Neighbours: Li has 4 Se at 2.51 to 2.55 Å [LiSe₄ tetrahedron, angles 107 to 113°]. Ga has 4 Se (1 at 2.40, 1 at 2.41 and 2 at 2.42 Å) [GaSe₄ tetrahedron, angles 107 to 113°]. Se1 has 2 Ga at 2.40 and 2.42 Å and 2 Li at 2.51 and 2.52 Å. Se2 has 2 Ga at 2.41 and 2.42 Å and 2 Li at 2.53 and 2.55 Å. The shortest Li–Ga distance is 3.90 Å and Ga–Ga 3.99 Å.", "Formation energy: −0.883 eV per atom, from bcc Li (space group Im-3m), α-Ga (space group Cmce) and trigonal Se (space group P3_121).", "Magnetism: no moments survive from a start with parallel spins.", "Band gap (PBEsol): 2.16 eV, direct, at Γ."]}, "run_times": {"this_calculation": ["PBEsol single point, 2 runs (16 atoms): 39 s (96 k-points) and 47 s (36 k-points, spin-polarised) on 4 vCPUs (AMD EPYC).", "PBEsol relaxation (16 atoms, 36 k-points, 5 steps): 34 s on 4 vCPUs (AMD EPYC).", "PBEsol single point with band energies (16 atoms, 36 k-points, bands at 66 k-points): 9 s on 16 vCPUs (AMD EPYC).", "PBEsol single point with band energies (16 atoms, 36 k-points, bands at 4 k-points): 28 s on 4 vCPUs (AMD EPYC).", "Together these used 12 vCPU-minutes."]}}